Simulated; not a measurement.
{"material": "amorphous SiO₂/largely crystalline HfO₂ with an oxide layer of 50% Tl and 50% Y", "family": "dipole layers between amorphous silica and largely crystalline hafnia", "design": {"dopant": "Y", "codopant": "Tl", "share": 50}, "added_cations_1e14_per_cm2": {"Tl": 3.63, "Y": 3.63}, "method": "Learned potentials made this structure. NEP89 quenched the two films, and PET-MAD relaxed them, and then, with every mass set to 25 u, melted the middle of the stack at 5000 K, held it at 3200 K for 4.5 ps, cooled it to 1400 K in 9 ps and then to 100 K, and relaxed it. r²SCAN at 500 eV (PAW, Γ point, dipole correction) then relaxed it for up to 12 steps, towards 0.12 eV/Å. Atoms tagged 0 stayed where the potentials put them, and those tagged 2 moved as one body. The undoped stacks' and crystalline oxides' values were calculated beforehand in the DFT code, with the same PAW files. A threshold shift is the vacuum step of a blank, which is the same stack with a layer of HfO₂, less this stack's.", "check_against_measurements": "This method missed its check: for six elements, differences between mean shifts were 0.32 V off, where 0.25 was allowed and predicting no change gives 0.44. That supports a large change's direction, and not its size. The other quantities are unchecked. No measured shift was compared for Tl. Measured with Y alone, in other stacks: −0.14 V for 0.1 nm of its oxide, and −0.22 V for 0.7 nm (Zheng et al., IEEE Transactions on Electron Devices, 2022).", "limits": "There is no silicon channel, gate metal or fixed charge, and the layer was put at the interface by hand. The potentials have no explicit long-range electrostatics. PET-MAD's energies favour large dipoles more than r²SCAN's do, so it probably exaggerates differences between layers. The slab's free faces can set its gap. The melt's height is fixed by an assumed volume for each oxide, which the added thickness mostly repeats.", "note": "This is one small glass. Its step scatters from glass to glass by 0.6 to 1.2 V, depending on the layer, so only the mean of many is a prediction. A state's shares are as the DFT code divides it among the atoms, and another division would give other shares.", "zero_of_the_shifts": "The blank only adds HfO₂ to HfO₂, which should shift nothing, yet its vacuum step lies 0.26 ± 0.05 V from that of the stack with no layer, for an unknown cause. So the zero of these shifts is unsure by about that much, and those from the blank were mostly more negative than the measured ones.", "threshold_shift_of_all_cells_V": {"mean": -0.823, "standard_error": 0.08, "cells": 124, "mean_from_the_stack_with_no_layer": -0.56}, "r2SCAN": {"vacuum_step_hafnia_less_silica_eV": -0.81, "slab_gap_eV": 3.741, "highest_filled_state_shares": {"O": 0.74, "Si": 0.0, "Hf": 0.04, "Tl": 0.21, "Y": 0.01}, "lowest_empty_state_shares": {"O": 0.44, "Si": 0.04, "Hf": 0.07, "Tl": 0.28, "Y": 0.18}, "threshold_shift_V": -0.684, "largest_force_left_eV_per_angstrom": 0.098, "dopants": {"Tl": {"effective_coordination_number": 3.14, "oxygen_bond_angstrom": 2.583, "share_of_its_oxygens_on_Si": 0.4, "share_of_its_oxygens_on_Hf": 0.6}, "Y": {"effective_coordination_number": 5.34, "oxygen_bond_angstrom": 2.268, "share_of_its_oxygens_on_Si": 0.11, "share_of_its_oxygens_on_Hf": 0.89}}, "Si_O_Si_bridges": 46, "oxygens_on_one_Si": 4, "O_O_bonds": 0}, "HSE06_on_that_structure": {"vacuum_step_hafnia_less_silica_eV": -0.889, "slab_gap_eV": 4.507}, "structure_from_the_learned_potentials": {"cell_angstrom": [10.5, 10.5, 29.0], "elements": "O Si Si O O Si Si O O Si O O Si O O O O O Si O O O O O O O O O Si O O Si O O O Si Si O O O Si O O O Si O O Si O O Si Si Si O Si O O O O Si O O Si Si Si O Si Si O O O O Hf Hf O Hf Hf O O O Hf Hf O O O O O O O O O O Hf O O O Hf Hf Hf O O O O O O Hf O Hf O O O O O O O O O Hf Hf Hf O O O Hf O O O Hf O O Hf Hf Hf O O Hf O O Hf O O Hf O Hf O O O Tl O Y Y Y Y Tl O O O O Tl Tl", "tags": "1000101111101001001100001010101011101111000010000101110001101010001001101211121122121222121222211212211122211212112222212111111212112122221111221111111111111111", "positions_angstrom": [[0.05, 10.469, 9.95], [2.773, 7.508, 5.967], [5.548, 6.995, 6.771], [3.584, 1.217, 7.712], [2.68, 1.106, 10.075], [3.217, 6.475, 8.477], [0.095, 4.88, 10.417], [3.069, 2.585, 12.153], [4.728, 10.064, 9.746], [4.97, 9.645, 11.344], [8.296, 2.523, 9.062], [2.497, 7.604, 7.566], [2.689, 1.092, 11.695], [8.548, 8.969, 5.809], [0.393, 4.509, 6.546], [1.088, 8.68, 11.726], [6.854, 7.806, 7.283], [10.115, 5.268, 8.909], [4.058, 0.952, 9.219], [4.866, 8.128, 11.664], [9.142, 8.653, 8.379], [6.147, 5.694, 6.009], [2.276, 0.732, 5.58], [8.913, 0.657, 7.346], [1.483, 4.057, 10.658], [10.33, 0.14, 5.202], [1.184, 0.693, 12.23], [8.212, 4.478, 7.253], [0.226, 10.079, 11.522], [4.796, 1.503, 5.43], [9.324, 4.064, 11.035], [2.027, 4.667, 6.499], [2.754, 6.775, 10.057], [9.147, 10.14, 11.997], [5.154, 2.077, 9.663], [0.05, 9.358, 8.8], [5.371, 3.671, 9.484], [3.838, 0.059, 12.188], [6.438, 10.244, 11.896], [3.971, 6.587, 14.506], [6.69, 4.342, 6.71], [7.545, 0.778, 5.086], [4.416, 7.71, 5.815], [2.776, 3.269, 6.09], [7.805, 0.33, 11.288], [5.593, 3.934, 7.852], [2.401, 5.958, 5.531], [9.656, 5.201, 7.361], [9.346, 6.672, 6.75], [7.924, 1.944, 11.59], [8.824, 0.057, 5.814], [2.938, 4.043, 11.425], [1.356, 7.432, 10.653], [0.766, 8.049, 9.329], [1.202, 10.078, 5.907], [2.55, 5.073, 7.988], [4.798, 6.534, 8.131], [0.385, 6.26, 11.22], [4.101, 4.327, 10.279], [6.364, 1.635, 5.843], [6.707, 4.069, 10.355], [6.475, 1.238, 7.425], [8.066, 3.181, 10.528], [3.366, 1.736, 6.196], [7.773, 1.135, 8.408], [0.888, 9.844, 7.497], [3.287, 5.119, 14.365], [8.456, 7.984, 7.075], [6.737, 3.186, 5.598], [3.122, 5.006, 12.712], [7.665, 0.129, 9.674], [1.851, 8.677, 5.314], [4.552, 3.336, 19.751], [4.61, 2.227, 23.488], [7.904, 9.84, 18.114], [8.149, 3.316, 19.586], [2.881, 6.107, 18.731], [2.859, 1.078, 23.913], [4.684, 7.288, 18.251], [5.192, 2.171, 17.347], [2.857, 10.144, 22.385], [6.362, 10.143, 22.383], [7.254, 3.254, 15.04], [4.61, 3.48, 21.907], [6.347, 7.46, 20.119], [6.362, 8.77, 23.853], [9.86, 8.769, 23.865], [8.121, 8.732, 21.902], [10.158, 2.133, 19.419], [2.858, 6.331, 23.914], [2.901, 2.321, 19.097], [4.61, 0.755, 22.098], [9.857, 4.889, 22.389], [8.109, 6.008, 22.094], [6.361, 1.078, 23.912], [2.868, 9.955, 20.152], [7.98, 8.663, 19.777], [4.609, 7.477, 23.485], [6.429, 6.063, 18.553], [1.102, 8.731, 21.902], [8.112, 3.482, 21.905], [1.869, 4.813, 15.146], [6.452, 10.014, 20.262], [8.07, 1.913, 18.058], [1.109, 0.758, 22.096], [2.856, 4.89, 22.392], [4.608, 6.005, 22.099], [1.013, 3.481, 19.774], [6.277, 2.194, 19.923], [6.361, 3.519, 23.86], [1.416, 4.478, 18.021], [8.112, 0.758, 22.093], [9.832, 9.457, 20.224], [7.484, 4.374, 17.979], [1.108, 3.48, 21.909], [2.855, 8.77, 23.853], [6.359, 6.33, 23.912], [8.112, 2.225, 23.487], [6.359, 4.891, 22.389], [4.503, 7.64, 16.143], [4.611, 8.73, 21.902], [6.348, 4.722, 20.216], [9.197, 10.172, 15.861], [6.421, 0.827, 18.474], [4.89, 9.991, 18.288], [1.488, 1.586, 16.69], [1.024, 9.707, 18.094], [8.111, 7.477, 23.485], [2.991, 7.484, 20.135], [9.855, 3.517, 23.863], [8.19, 8.545, 16.409], [1.196, 8.641, 19.775], [1.106, 7.478, 23.486], [2.862, 4.646, 20.311], [9.856, 6.326, 23.914], [9.86, 10.139, 22.387], [9.859, 1.074, 23.914], [1.107, 6.006, 22.098], [4.668, 8.68, 19.825], [9.801, 4.552, 20.216], [4.413, 4.636, 18.22], [6.085, 3.886, 16.342], [2.859, 3.52, 23.864], [1.109, 2.224, 23.491], [0.896, 6.932, 18.786], [3.54, 9.391, 16.033], [6.344, 8.538, 15.646], [5.34, 0.308, 14.777], [5.993, 5.927, 16.505], [2.749, 3.306, 16.726], [2.887, 0.247, 17.822], [0.596, 6.15, 16.646], [9.97, 0.745, 17.62], [6.148, 6.626, 12.856], [9.602, 7.341, 15.759], [4.273, 4.008, 15.135], [2.663, 6.775, 16.832], [8.06, 7.296, 18.211], [1.054, 9.337, 14.92], [9.258, 2.416, 14.363]]}, "structure_after_r2SCAN": {"cell_angstrom": [10.5, 10.5, 29.0], "elements": "O Si Si O O Si Si O O Si O O Si O O O O O Si O O O O O O O O O Si O O Si O O O Si Si O O O Si O O O Si O O Si O O Si Si Si O Si O O O O Si O O Si Si Si O Si Si O O O O Hf Hf O Hf Hf O O O Hf Hf O O O O O O O O O O Hf O O O Hf Hf Hf O O O O O O Hf O Hf O O O O O O O O O Hf Hf Hf O O O Hf O O O Hf O O Hf Hf Hf O O Hf O O Hf O O Hf O Hf O O O Tl O Y Y Y Y Tl O O O O Tl Tl", "tags": "1000101111101001001100001010101011101111000010000101110001101010001001101211121122121222121222211212211122211212112222212111111212112122221111221111111111111111", "positions_angstrom": [[0.051, 10.482, 9.932], [2.773, 7.508, 5.967], [5.548, 6.995, 6.771], [3.584, 1.217, 7.712], [2.674, 1.159, 10.051], [3.217, 6.475, 8.477], [0.077, 4.882, 10.414], [3.055, 2.641, 12.132], [4.708, 10.074, 9.711], [4.95, 9.664, 11.308], [8.292, 2.525, 9.055], [2.497, 7.604, 7.566], [2.676, 1.142, 11.668], [8.548, 8.969, 5.809], [0.393, 4.509, 6.546], [1.08, 8.701, 11.705], [6.854, 7.806, 7.283], [10.115, 5.268, 8.909], [4.056, 0.971, 9.216], [4.84, 8.142, 11.581], [9.142, 8.653, 8.379], [6.147, 5.694, 6.009], [2.276, 0.732, 5.58], [8.913, 0.657, 7.346], [1.45, 4.032, 10.589], [10.33, 0.14, 5.202], [1.169, 0.741, 12.181], [8.212, 4.478, 7.253], [0.218, 10.099, 11.507], [4.796, 1.503, 5.43], [9.302, 4.073, 11.031], [2.027, 4.667, 6.499], [2.747, 6.784, 10.045], [9.135, 10.151, 11.968], [5.169, 2.076, 9.661], [0.05, 9.358, 8.8], [5.367, 3.67, 9.476], [3.822, 0.096, 12.143], [6.412, 10.257, 11.879], [3.791, 6.93, 14.228], [6.69, 4.342, 6.71], [7.545, 0.778, 5.086], [4.416, 7.71, 5.815], [2.776, 3.269, 6.09], [7.784, 0.334, 11.28], [5.593, 3.934, 7.852], [2.401, 5.958, 5.531], [9.656, 5.201, 7.361], [9.346, 6.672, 6.75], [7.885, 1.951, 11.572], [8.824, 0.057, 5.814], [2.899, 4.073, 11.353], [1.352, 7.436, 10.654], [0.755, 8.041, 9.325], [1.202, 10.078, 5.907], [2.55, 5.073, 7.988], [4.798, 6.534, 8.131], [0.383, 6.258, 11.22], [4.075, 4.324, 10.218], [6.364, 1.635, 5.843], [6.697, 4.081, 10.341], [6.475, 1.238, 7.425], [8.049, 3.19, 10.516], [3.366, 1.736, 6.196], [7.773, 1.135, 8.408], [0.888, 9.844, 7.497], [3.124, 5.455, 14.152], [8.456, 7.984, 7.075], [6.737, 3.186, 5.598], [3.017, 5.154, 12.535], [7.659, 0.129, 9.666], [1.851, 8.677, 5.314], [4.368, 3.789, 19.489], [4.417, 2.686, 23.205], [7.684, 10.265, 17.836], [7.966, 3.757, 19.336], [2.684, 6.547, 18.446], [2.666, 1.538, 23.629], [4.49, 7.729, 17.962], [4.99, 2.609, 17.124], [2.664, 10.604, 22.102], [6.169, 10.602, 22.1], [7.071, 3.66, 14.796], [4.416, 3.939, 21.623], [6.149, 7.903, 19.841], [6.169, 9.229, 23.57], [9.667, 9.228, 23.581], [7.928, 9.191, 21.619], [9.969, 2.575, 19.184], [2.664, 6.79, 23.63], [2.705, 2.777, 18.84], [4.417, 1.214, 21.814], [9.664, 5.348, 22.106], [7.916, 6.467, 21.81], [6.168, 1.537, 23.628], [2.669, 10.394, 19.857], [7.787, 9.104, 19.501], [4.416, 7.937, 23.202], [6.239, 6.509, 18.279], [0.908, 9.191, 21.619], [7.919, 3.941, 21.622], [1.692, 5.19, 14.905], [6.271, 10.461, 19.99], [7.891, 2.34, 17.827], [0.916, 1.218, 21.813], [2.663, 5.35, 22.108], [4.415, 6.464, 21.816], [0.823, 3.924, 19.509], [6.084, 2.642, 19.68], [6.168, 3.979, 23.576], [1.22, 4.922, 17.756], [7.918, 1.218, 21.81], [9.642, 9.927, 19.904], [7.292, 4.807, 17.726], [0.915, 3.939, 21.626], [2.662, 9.23, 23.57], [6.166, 6.789, 23.629], [7.918, 2.684, 23.204], [6.166, 5.351, 22.105], [4.308, 8.033, 15.857], [4.417, 9.189, 21.619], [6.143, 5.177, 19.939], [8.992, 10.6, 15.626], [6.232, 1.278, 18.232], [4.712, 10.436, 18.03], [1.273, 2.008, 16.492], [0.864, 10.099, 17.795], [7.918, 7.937, 23.201], [2.8, 7.926, 19.851], [9.662, 3.976, 23.58], [7.983, 8.964, 16.135], [1.006, 9.068, 19.495], [0.913, 7.938, 23.203], [2.669, 5.104, 20.029], [9.663, 6.785, 23.631], [9.667, 10.599, 22.104], [9.666, 1.534, 23.631], [0.914, 6.465, 21.815], [4.478, 9.115, 19.546], [9.607, 5.01, 19.928], [4.22, 5.076, 17.944], [5.916, 4.293, 16.11], [2.666, 3.979, 23.581], [0.915, 2.684, 23.208], [0.71, 7.374, 18.482], [3.389, 9.805, 15.783], [6.156, 8.944, 15.332], [5.183, 0.723, 14.602], [5.818, 6.353, 16.227], [2.564, 3.709, 16.516], [2.708, 0.68, 17.577], [0.411, 6.548, 16.348], [9.778, 1.135, 17.436], [6.134, 6.705, 12.826], [9.384, 7.744, 15.507], [4.105, 4.378, 14.949], [2.474, 7.186, 16.532], [7.866, 7.733, 17.942], [0.876, 9.681, 14.823], [9.059, 2.657, 14.235]]}, "run_times": ["melt and quench of 2 cells with the learned potential PET-MAD, 64 runs (160 atoms): 2,143 to 5,660 s each on 4 vCPUs (AMD EPYC, Intel Xeon).", "r²SCAN relaxation, 124 runs (160 atoms): 97 to 1,588 s each on 16 vCPUs (AMD EPYC, Intel Xeon).", "HSE06 single point, 4 runs (160 atoms): 531 to 1,010 s each on 16 vCPUs (AMD EPYC, Intel Xeon)."]}